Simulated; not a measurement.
{"material": "amorphous SiO₂/largely crystalline HfO₂ with an oxide layer of 75% Ta and 25% Lu", "family": "dipole layers between amorphous silica and largely crystalline hafnia", "design": {"dopant": "Lu", "codopant": "Ta", "share": 75}, "added_cations_1e14_per_cm2": {"Lu": 1.81, "Ta": 5.44}, "method": "Learned potentials made this structure. NEP89 quenched the two films, and PET-MAD relaxed them, and then, with every mass set to 25 u, melted the middle of the stack at 5000 K, held it at 3200 K for 4.5 ps, cooled it to 1400 K in 9 ps and then to 100 K, and relaxed it. r²SCAN at 500 eV (PAW, Γ point, dipole correction) then relaxed it for up to 12 steps, towards 0.12 eV/Å. Atoms tagged 0 stayed where the potentials put them, and those tagged 2 moved as one body. The undoped stacks' and crystalline oxides' values were calculated beforehand in the DFT code, with the same PAW files. A threshold shift is the vacuum step of a blank, which is the same stack with a layer of HfO₂, less this stack's.", "check_against_measurements": "This method missed its check: for six elements, differences between mean shifts were 0.32 V off, where 0.25 was allowed and predicting no change gives 0.44. That supports a large change's direction, and not its size. The other quantities are unchecked. No measured shift was compared for Lu.", "limits": "There is no silicon channel, gate metal or fixed charge, and the layer was put at the interface by hand. The potentials have no explicit long-range electrostatics. PET-MAD's energies favour large dipoles more than r²SCAN's do, so it probably exaggerates differences between layers. The slab's free faces can set its gap. The melt's height is fixed by an assumed volume for each oxide, which the added thickness mostly repeats.", "note": "This is one small glass. Its step scatters from glass to glass by 0.6 to 1.2 V, depending on the layer, so only the mean of many is a prediction. A state's shares are as the DFT code divides it among the atoms, and another division would give other shares.", "zero_of_the_shifts": "The blank only adds HfO₂ to HfO₂, which should shift nothing, yet its vacuum step lies 0.26 ± 0.05 V from that of the stack with no layer, for an unknown cause. So the zero of these shifts is unsure by about that much, and those from the blank were mostly more negative than the measured ones.", "threshold_shift_of_all_cells_V": {"mean": 0.035, "standard_error": 0.078, "cells": 127, "mean_from_the_stack_with_no_layer": 0.296}, "r2SCAN": {"vacuum_step_hafnia_less_silica_eV": -1.158, "slab_gap_eV": 3.996, "highest_filled_state_shares": {"O": 0.94, "Si": 0.0, "Hf": 0.02, "Ta": 0.03, "Lu": 0.0}, "lowest_empty_state_shares": {"O": 0.35, "Si": 0.0, "Hf": 0.09, "Ta": 0.55, "Lu": 0.0}, "threshold_shift_V": -0.118, "largest_force_left_eV_per_angstrom": 0.118, "dopants": {"Lu": {"effective_coordination_number": 6.22, "oxygen_bond_angstrom": 2.273, "share_of_its_oxygens_on_Si": 0.09, "share_of_its_oxygens_on_Hf": 0.73}, "Ta": {"effective_coordination_number": 5.6, "oxygen_bond_angstrom": 1.973, "share_of_its_oxygens_on_Si": 0.22, "share_of_its_oxygens_on_Hf": 0.52}}, "Si_O_Si_bridges": 45, "oxygens_on_one_Si": 6, "O_O_bonds": 0}, "structure_from_the_learned_potentials": {"cell_angstrom": [10.5, 10.5, 30.0], "elements": "O O O O O O Si O Si Si Si O O O O O Si Si Si O O O O O O Si Si Si O O O Si O O O O Si O O O O Si O O O O Si Si O O Si Si O O Si O O O O O Si Si Si Si O O O Si O O O Si O O Hf O O Hf Hf Hf O O O Hf O O O O Hf O O O Hf O O Hf O O O O Hf O Hf O O Hf O O O O O O Hf Hf Hf O Hf Hf O O O Hf Hf O Hf O O O Hf O Hf O O O O O O O O Hf Hf O O Hf O O O O Ta Lu Ta O O O O Ta Ta O O O O O Ta Ta O O O Lu O O", "tags": "01000110010010111010110110011101111010000110111101110000110000011010101022221112112112212212212122211122122221112211111112221112121121212122221111111111111111111111111111", "positions_angstrom": [[2.609, 7.785, 8.445], [6.005, 7.575, 11.807], [5.663, 5.964, 8.661], [4.306, 8.141, 6.496], [8.296, 1.01, 6.333], [6.346, 0.922, 14.475], [9.848, 1.481, 12.49], [8.242, 5.737, 7.656], [5.286, 4.387, 8.595], [0.164, 4.465, 12.026], [10.488, 8.053, 6.61], [6.395, 3.799, 7.586], [4.082, 5.694, 11.749], [2.153, 3.563, 5.876], [9.999, 5.924, 12.393], [1.303, 9.847, 9.557], [3.034, 4.48, 11.524], [8.825, 5.439, 6.17], [1.231, 8.239, 9.298], [3.838, 4.085, 7.933], [5.13, 1.068, 10.525], [4.456, 6.996, 14.025], [0.274, 1.742, 6.166], [5.473, 3.666, 10.024], [6.888, 9.598, 10.293], [6.728, 1.001, 6.663], [0.624, 3.317, 6.41], [10.48, 9.662, 14.365], [7.725, 7.024, 9.904], [10.084, 0.907, 10.993], [6.477, 1.127, 8.291], [5.88, 0.107, 9.452], [6.296, 5.408, 13.273], [8.296, 1.236, 12.82], [3.715, 3.026, 11.79], [6.797, 8.0, 7.68], [1.145, 3.576, 9.467], [1.538, 8.068, 6.092], [9.853, 0.628, 8.361], [2.889, 5.972, 6.421], [6.051, 10.086, 6.239], [10.162, 7.542, 12.039], [1.416, 1.975, 9.591], [4.785, 4.361, 5.516], [0.986, 9.693, 15.615], [2.432, 4.43, 9.999], [5.141, 2.56, 11.168], [0.406, 0.698, 9.613], [9.567, 6.902, 5.872], [10.465, 4.141, 10.443], [7.096, 2.022, 13.561], [7.288, 8.156, 10.986], [9.976, 4.324, 5.841], [4.895, 9.647, 8.561], [7.15, 6.618, 8.474], [6.222, 2.207, 5.679], [0.185, 8.322, 13.399], [0.736, 7.638, 10.77], [7.487, 4.775, 5.407], [0.604, 3.731, 7.965], [3.409, 4.463, 6.399], [5.507, 8.925, 7.242], [6.265, 3.812, 5.965], [5.189, 6.462, 12.687], [8.826, 9.941, 18.939], [0.049, 7.833, 8.262], [10.141, 3.083, 12.735], [2.859, 7.511, 6.861], [8.705, 8.257, 11.804], [9.984, 9.557, 6.261], [3.221, 10.141, 17.796], [9.77, 0.587, 6.754], [8.802, 3.599, 22.579], [1.809, 8.85, 22.586], [7.053, 10.264, 23.064], [3.553, 1.204, 24.593], [0.015, 4.705, 20.994], [10.332, 5.978, 15.844], [1.825, 3.222, 20.54], [5.304, 2.351, 24.167], [3.522, 7.544, 20.599], [3.532, 4.764, 20.763], [3.558, 8.895, 24.544], [0.036, 0.702, 19.065], [0.286, 4.09, 16.176], [1.806, 6.128, 22.776], [7.055, 6.455, 24.588], [0.118, 7.46, 20.805], [7.054, 5.014, 23.063], [1.805, 3.6, 22.582], [6.23, 9.071, 16.829], [5.307, 3.597, 22.58], [3.554, 10.263, 23.067], [3.533, 9.118, 15.455], [8.804, 8.848, 22.582], [1.673, 3.076, 17.302], [0.056, 6.454, 24.59], [5.303, 0.876, 22.778], [7.055, 1.205, 24.589], [7.088, 9.704, 20.882], [10.382, 5.98, 19.367], [0.207, 1.68, 17.197], [8.803, 2.352, 24.164], [3.556, 3.646, 24.538], [6.118, 6.319, 16.217], [1.807, 7.599, 24.168], [1.805, 0.878, 22.778], [0.054, 1.206, 24.591], [3.556, 6.453, 24.589], [0.064, 2.148, 20.644], [3.785, 7.475, 17.297], [3.746, 2.241, 20.505], [0.054, 10.265, 23.067], [3.555, 5.014, 23.062], [8.942, 8.693, 20.525], [8.826, 1.964, 18.884], [5.442, 3.472, 20.468], [3.77, 6.212, 19.016], [5.369, 4.736, 18.797], [1.394, 7.148, 16.044], [7.727, 3.139, 14.578], [5.305, 7.6, 24.164], [1.805, 2.351, 24.166], [0.054, 8.896, 24.542], [5.158, 8.775, 20.46], [3.42, 10.074, 20.668], [7.03, 2.081, 20.613], [8.804, 0.875, 22.776], [1.746, 8.54, 20.338], [5.303, 8.848, 22.579], [7.197, 0.699, 19.058], [5.633, 7.233, 19.296], [5.305, 6.126, 22.774], [8.459, 6.995, 19.725], [7.052, 8.897, 24.539], [1.068, 9.345, 18.516], [7.055, 3.648, 24.54], [8.965, 9.636, 15.012], [0.052, 3.647, 24.537], [0.054, 5.015, 23.064], [8.805, 7.6, 24.167], [8.805, 6.127, 22.776], [0.138, 10.004, 20.888], [8.79, 3.323, 20.492], [7.007, 4.047, 16.958], [5.389, 10.261, 19.106], [1.725, 4.635, 12.472], [6.189, 2.64, 12.387], [6.837, 4.914, 15.018], [7.234, 5.943, 18.349], [4.911, 3.6, 17.139], [3.56, 2.145, 17.146], [1.76, 6.822, 18.99], [0.183, 0.537, 13.513], [6.302, 8.764, 14.419], [7.187, 10.06, 15.524], [2.185, 8.724, 16.786], [3.336, 4.648, 17.398], [1.217, 4.183, 18.862], [1.928, 1.665, 19.04], [5.109, 3.838, 15.313], [8.547, 5.708, 14.974], [5.017, 7.955, 15.639], [3.841, 0.951, 18.908], [5.511, 2.196, 18.578], [7.074, 4.661, 20.95], [7.526, 0.941, 16.937], [8.814, 2.785, 16.877], [8.888, 4.479, 18.866], [9.55, 6.477, 17.492]]}, "structure_after_r2SCAN": {"cell_angstrom": [10.5, 10.5, 30.0], "elements": "O O O O O O Si O Si Si Si O O O O O Si Si Si O O O O O O Si Si Si O O O Si O O O O Si O O O O Si O O O O Si Si O O Si Si O O Si O O O O O Si Si Si Si O O O Si O O O Si O O Hf O O Hf Hf Hf O O O Hf O O O O Hf O O O Hf O O Hf O O O O Hf O Hf O O Hf O O O O O O Hf Hf Hf O Hf Hf O O O Hf Hf O Hf O O O Hf O Hf O O O O O O O O Hf Hf O O Hf O O O O Ta Lu Ta O O O O Ta Ta O O O O O Ta Ta O O O Lu O O", "tags": "01000110010010111010110110011101111010000110111101110000110000011010101022221112112112212212212122211122122221112211111112221112121121212122221111111111111111111111111111", "positions_angstrom": [[2.609, 7.785, 8.445], [5.936, 7.682, 11.578], [5.663, 5.964, 8.661], [4.306, 8.141, 6.496], [8.296, 1.01, 6.333], [6.245, 1.159, 14.367], [9.884, 1.376, 12.469], [8.242, 5.737, 7.656], [5.286, 4.387, 8.595], [0.215, 4.353, 12.015], [10.488, 8.053, 6.61], [6.395, 3.799, 7.586], [4.092, 5.688, 11.595], [2.153, 3.563, 5.876], [10.04, 5.816, 12.354], [1.28, 9.813, 9.586], [3.077, 4.436, 11.493], [8.825, 5.439, 6.17], [1.231, 8.215, 9.299], [3.838, 4.085, 7.933], [5.132, 1.041, 10.519], [4.522, 7.028, 13.797], [0.274, 1.742, 6.166], [5.465, 3.649, 9.989], [6.992, 9.646, 10.22], [6.728, 1.001, 6.663], [0.624, 3.317, 6.41], [10.491, 9.544, 14.273], [7.783, 7.034, 9.869], [10.01, 0.896, 10.936], [6.477, 1.127, 8.291], [5.897, 0.104, 9.442], [6.45, 5.539, 12.915], [8.362, 1.16, 12.958], [3.796, 3.012, 11.821], [6.797, 8.0, 7.68], [1.156, 3.515, 9.454], [1.538, 8.068, 6.092], [9.853, 0.628, 8.361], [2.889, 5.972, 6.421], [6.051, 10.086, 6.239], [10.154, 7.432, 11.991], [1.431, 1.917, 9.566], [4.785, 4.361, 5.516], [0.958, 9.566, 15.528], [2.448, 4.344, 9.987], [5.188, 2.544, 11.131], [0.394, 0.667, 9.607], [9.567, 6.902, 5.872], [10.482, 4.053, 10.441], [7.148, 2.134, 13.469], [7.325, 8.194, 10.915], [9.976, 4.324, 5.841], [4.895, 9.647, 8.561], [7.15, 6.618, 8.474], [6.222, 2.207, 5.679], [0.176, 8.089, 13.43], [0.743, 7.574, 10.756], [7.487, 4.775, 5.407], [0.604, 3.731, 7.965], [3.409, 4.463, 6.399], [5.507, 8.925, 7.242], [6.265, 3.812, 5.965], [5.225, 6.502, 12.452], [8.963, 10.148, 18.52], [0.049, 7.833, 8.262], [10.248, 2.957, 12.724], [2.859, 7.511, 6.861], [8.726, 8.208, 11.785], [9.984, 9.557, 6.261], [3.359, 10.166, 17.5], [9.77, 0.587, 6.754], [8.923, 3.768, 22.128], [1.93, 9.019, 22.134], [7.173, 10.432, 22.613], [3.673, 1.373, 24.142], [0.124, 4.906, 20.521], [10.621, 6.198, 15.262], [1.962, 3.419, 20.089], [5.425, 2.52, 23.716], [3.621, 7.717, 20.186], [3.598, 4.947, 20.35], [3.678, 9.064, 24.093], [0.145, 0.924, 18.623], [0.477, 4.292, 15.67], [1.926, 6.297, 22.325], [7.176, 6.623, 24.137], [0.293, 7.634, 20.316], [7.175, 5.182, 22.612], [1.926, 3.769, 22.13], [6.334, 9.243, 16.525], [5.428, 3.766, 22.129], [3.674, 10.432, 22.616], [3.545, 9.193, 15.203], [8.925, 9.017, 22.131], [1.811, 3.298, 16.837], [0.176, 6.623, 24.139], [5.424, 1.045, 22.327], [7.175, 1.374, 24.138], [7.227, 9.841, 20.437], [10.556, 6.204, 18.837], [0.311, 1.917, 16.781], [8.924, 2.52, 23.713], [3.676, 3.814, 24.087], [6.283, 6.515, 15.888], [1.927, 7.768, 23.717], [1.925, 1.046, 22.326], [0.174, 1.374, 24.14], [3.677, 6.621, 24.138], [0.196, 2.354, 20.191], [4.05, 7.586, 16.998], [3.884, 2.413, 20.046], [0.175, 10.434, 22.616], [3.675, 5.182, 22.611], [9.095, 8.868, 20.069], [8.926, 2.182, 18.476], [5.592, 3.583, 20.032], [3.917, 6.367, 18.672], [5.426, 4.868, 18.398], [1.829, 7.098, 15.586], [7.861, 3.307, 14.337], [5.426, 7.769, 23.713], [1.925, 2.52, 23.715], [0.174, 9.065, 24.091], [5.275, 8.961, 20.049], [3.531, 10.245, 20.327], [7.156, 2.262, 20.19], [8.925, 1.044, 22.325], [1.887, 8.797, 19.948], [5.423, 9.017, 22.128], [7.329, 0.875, 18.622], [5.783, 7.349, 19.003], [5.426, 6.294, 22.323], [8.666, 7.2, 19.159], [7.173, 9.065, 24.088], [1.137, 9.578, 18.176], [7.175, 3.816, 24.089], [8.966, 9.544, 14.818], [0.172, 3.816, 24.086], [0.175, 5.184, 22.612], [8.926, 7.769, 23.716], [8.926, 6.296, 22.325], [0.242, 10.204, 20.477], [8.95, 3.556, 20.027], [7.064, 4.212, 16.618], [5.504, 10.496, 18.769], [1.771, 4.58, 12.454], [6.395, 2.692, 12.172], [6.961, 5.128, 14.706], [7.291, 6.068, 18.013], [5.011, 3.74, 16.698], [3.665, 2.255, 16.671], [1.945, 7.202, 18.367], [0.278, 0.341, 13.338], [6.254, 9.032, 14.062], [7.233, 10.217, 15.228], [2.266, 8.638, 16.63], [3.45, 4.784, 16.934], [1.39, 4.429, 18.413], [2.054, 1.874, 18.585], [5.235, 3.998, 14.881], [8.678, 5.815, 14.721], [5.066, 8.129, 15.301], [3.938, 1.13, 18.419], [5.63, 2.344, 18.106], [7.214, 4.86, 20.441], [7.707, 1.129, 16.55], [8.961, 3.08, 16.478], [9.078, 4.688, 18.336], [9.989, 6.743, 16.953]]}, "run_times": ["melt and quench of 2 cells with the learned potential PET-MAD, 64 runs (170 atoms): 3,289 to 6,056 s each on 4 vCPUs (AMD EPYC, Intel Xeon).", "r²SCAN relaxation, 127 runs (170 atoms): 133 to 1,243 s each on 16 vCPUs (AMD EPYC, Intel Xeon).", "HSE06 single point, 4 runs (170 atoms): 658 to 1,104 s each on 16 vCPUs (AMD EPYC, Intel Xeon)."]}